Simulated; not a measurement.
{"defect": "interstitial Na", "place": "4.5 Å into the amorphous SiO₂ from interface 1, the Si face, (0001), of 4H-SiC under SiO₂", "stack": "SiO₂ on the polar faces of 4H-SiC", "series": ["interstitial Na in a stack of SiO₂ on the polar faces of 4H-SiC, by its depth at interface 2, the C face, (000-1), of 4H-SiC under SiO₂"], "model": "The clean cell has 282 atoms and is 11.1 × 11.1 Å in the plane. It repeats 15 Å of 4H-SiC and 11 Å of amorphous SiO₂, with no vacuum. In the plane the 4H-SiC has r²SCAN's lattice constant (a = 3.078 Å). The film is one small, fully bonded network of about 2.2 g/cm³, which stands in for the glass. Interface 1 has 11 Si–O bonds to the film, with one C adatom on three Si. Interface 2 has eight C–Si and three C–O bonds to the film. The cell is one of 48 networks that were annealed by switching bonds under a model of springs, with eight H atoms on chosen sorts of site. The learned potential PET-MAD relaxed the lowest, and r²SCAN chose among eight for a low energy, a clean gap, a small field in the channel and a usual density. The cell was aged until 47 anneals and pushes with PET-MAD proposed nothing that r²SCAN put 0.01 eV lower. r²SCAN then relaxed its atoms and its period. A real interface has many local structures, and this is only one.", "method": "Plane-wave PAW DFT in our DFT code, with waves that fade out about a cutoff of 510 eV and end at 561, the one k-point (¼, ¼, ¼) and 0.01 eV of Gaussian smearing. The meta-GGA r²SCAN and the screened hybrid HSE06 each relaxed all the atoms, at a fixed lattice. The learned potential PET-MAD, which knows no charge, relaxed 70 starts near this site and proposed 26 forms. Rough neutral single points, and then the relaxed states' orbitals, suggested which charges could be stable with the Fermi level between about -1.6 and 4.7 eV on HSE06's scale below. No charge past ±4 was tried, nor past ±2 in a cell that differs from the clean one only by an O atom or an added H. r²SCAN relaxed the likeliest forms, and some that were built by rule, with the charge +1 or 0. In each charge that it held, it also relaxed any new form among the lowest two that another learned potential found from those forms and 32 or more distortions. That search had two rounds, whose starts and forms are counted together, repeats included. The second had more and other distortions, and handed up to twice as many forms to r²SCAN. HSE06 relaxed the lowest of them and further starts, with the charge +1 or 0. Each charge's lowest state was then solved again, in every functional, with a free spin and a search for lower electronic states. A charge counts only if it stays at the defect. Its periodic images are removed by this study's own solution of Komsa and Pasquarello's model, with a Gaussian charge and a fitted dipole between layers of calculated permittivity, lined up at the far atoms. As a check, HSE06 relaxed each state again in a cell of twice the area, without that search. A layer's band edges are calculated apart, in the same functional on a k-mesh, and lined up by the potential at its inner atoms. They are the bulk material's, and lack a thin layer's confinement, though a monolayer's are those of the lone sheet. A crystal's have r²SCAN's shift from spin–orbit coupling, which nothing else has, and a glass's lie in the tails of its bands. No energy has vibrations or temperature.", "known_errors": "Against 10 measured levels of dangling bonds at Si and SiC under SiO₂, HSE06 was 0.58 eV off on average (28% of the gap). That failed our check, as it did no better between like cases than predicting no change. On Si its +1/0 levels were on average 0.31 eV too low (28%), and its 0/−1 levels 0.13 eV too high (12%). On SiC those of a C adatom over a second-layer C, which may not be the measured centre, were 2.01 eV too high (62%). On the hollow site, which was tried afterwards, its +1/0 level was 0.43 eV too low (13%), and its 0/−1 level 0.92 eV too high (28%). Against 46 measured levels of main-group defects in bulk crystals, placed in the middle of such stacks' channels, HSE06 gave a value for 43, and was 0.13 eV off on average (7% of the gap). That missed our marks, but beat predicting no change between like cases. Against 24 measured levels of transition metals placed likewise, HSE06 was 0.18 eV off on average (13% of the gap). That passed our check. Against 9 measured levels in insulators, which are less surely assigned, HSE06 gave a value for 7, and was 0.54 eV off on average (8% of the insulator's calculated gap), mostly too low. That missed our marks, but beat predicting no change between like cases. Against 36 measured valence offsets at insulators, HSE06 was 0.73 eV off on average (36% of their size), mostly too low. That missed our marks, but beat predicting no change between like cases. HSE06's isotropic hyperfine couplings were a median of 22% from 9 measured ones. That missed our marks, but beat predicting no change between like cases. This stack's HSE06 barrier for holes from 4H-SiC into amorphous SiO₂, at its (0001) face, is 0.64 eV (23%) under the median of 4 laboratories' measurements, which span 1.1 eV. This stack's HSE06 barrier for electrons from the valence edge of 4H-SiC into amorphous SiO₂, at its (0001) face, is 0.72 eV (12%) under one laboratory's measurement. A 4×4 k-mesh moved r²SCAN's formation energies of seven defects by up to 0.03 eV (about 1%) in a stack on Si that is 12 Å wide, and a Si vacancy's by 0.18 eV (about 5%) in one of 11 Å. The search for forms had one round unless the method says two, and it can miss a lower one, above all in a glass. After one round, a harder search put some charge over 0.1 eV lower in r²SCAN in 18 of 70 random defects, by 0.55 eV on average (19% of those formation energies) and up to 1.3. After two, a third round did so in 8 of 50 others, by 0.47 eV on average (23% of those formation energies) and up to 1.0. A state with fewer than two unpaired electrons had our DFT code's light search for lower electronic states, and its standard one lowered none of 180 such states. In 139 defects, VASP's r²SCAN levels on the same structures differed by 0.02 eV on average (0.8% of the first layer's HSE06 gap).", "notes": ["None of the other charges that were tried gave HSE06 a deep level in that range. This cell can't show a shallow level.", "The defect may have further levels in its own layer's wider gap, since a charge whose orbital lies in the bands of 4H-SiC can't be kept on it here."], "conventions": "Edges, levels and orbitals count from each functional's own valence edge of 4H-SiC, where that layer comes nearest to the defect. A formation energy has the Fermi level there, and exchanges atoms with bcc Na. A solid element has its r²SCAN structure, a dense k-mesh, and no spin unless it's Cr, Mn, Fe, Co or Ni. A hybrid's energy for a metal is a doubtful zero, as the program often warned there of an unstable state, and its search lowered Co and Ni by 0.1 to 0.3 eV an atom. Atoms keep their numbers in the clean stack. The near atoms' places count from the defect's centre, with z across the layers. Each is at its periodic image nearest that, so a bond may cross the cell's edge. An IAO charge is an atom's charge in our DFT code's intrinsic atomic orbitals.", "band_edges_eV": {"HSE06": {"4H-SiC": {"valence": 0.0, "conduction": 3.13}, "amorphous SiO₂": {"valence": -2.35, "conduction": 5.12}}, "HISS": {"4H-SiC": {"valence": 0.0, "conduction": 3.67}, "amorphous SiO₂": {"valence": -2.7, "conduction": 5.84}}, "TASK": {"4H-SiC": {"valence": 0.0, "conduction": 2.96}, "amorphous SiO₂": {"valence": -2.17, "conduction": 6.33}}, "r²SCAN": {"4H-SiC": {"valence": 0.0, "conduction": 2.6}, "amorphous SiO₂": {"valence": -1.92, "conduction": 4.44}}, "G₀W₀ from HSE06, in the bulk crystal, on HSE06's scale, with no like correction to the defect's levels": {"known_error": "G₀W₀'s edges aren't shown to be better than the hybrids'. It has no vertex terms or vibrations, its gap of Si is 1.41 eV, or 26% over the 1.12 measured at room temperature, and a start from r²SCAN made seven crystals' gaps 6 to 15% narrower.", "4H-SiC": {"valence": -0.68, "conduction": 3.01}}}, "lowest held charges as the Fermi level rises through the gap of 4H-SiC": {"HSE06": ["+1"], "HISS": ["+1"], "TASK": ["+1"], "r²SCAN": ["+1"]}, "charge_states": [{"charge": "+1", "formation_energy_eV": {"HSE06": -3.18, "HISS": -3.58, "r²SCAN": -2.95}, "in_HSE06": {"net_spin_moment_mu_B": 0, "atoms": [{"atom": "Na283", "bonds_angstrom": {"O281": 2.553, "O231": 2.579, "O264": 2.659, "O236": 2.722}, "bond_angles_degrees": [55.1, 59.1, 101.0, 111.5, 113.3, 129.8], "iao_charge": 0.86}], "new_bonds_angstrom": {"O231–Na283": 2.58, "O236–Na283": 2.72, "O264–Na283": 2.66, "O281–Na283": 2.55}, "largest_move_of_a_host_atom_angstrom": {"within 5 Å": 0.12, "beyond": 0.06}, "included_correction_for_periodic_images_eV": 0.2, "near_atoms_angstrom": {"Na283": [0.0, 0.0, 0.0], "O281": [0.86, -2.27, -0.8], "O231": [0.38, -0.2, 2.54], "O264": [1.75, -0.17, -2.0], "O236": [1.37, 2.1, -1.05], "O247": [-2.71, -0.4, -0.43], "O270": [-1.88, -2.04, 1.42], "O221": [-0.56, 3.05, 0.5], "Si211": [1.77, -1.8, -2.08], "O259": [1.78, -2.21, 1.69], "O268": [-2.69, 1.69, 1.09], "Si220": [2.42, 1.33, -2.05], "Si193": [1.26, -3.21, 0.5], "Si217": [0.84, 3.41, -0.22], "Si207": [-3.37, 1.09, -0.23], "Si203": [-3.03, -1.84, 0.3], "Si212": [1.02, -1.65, 3.02]}}, "change of HSE06's formation energy in a cell of twice the area, eV": 0.01}], "charges_tried_and_not_held": {"HSE06": {"0": "an electron lay in the stack's own empty states, wholly or in part"}, "r²SCAN": {"0": "an electron lay in the stack's own empty states, wholly or in part"}}, "agreement_of_the_functionals": {"formation_energies_of_one_sign": "1 of 1"}, "run_times": ["r²SCAN relaxation in our DFT code (282 atoms): 48 s on 16 vCPUs (AMD EPYC).", "search of the defect's forms with the learned potential PET-MAD, 2 runs (283 atoms): 443 to 544 s each on 16 vCPUs (AMD EPYC).", "r²SCAN single point with a search for lower states in our DFT code (282 atoms): 100 s on 16 vCPUs (AMD EPYC).", "r²SCAN rough single points on the proposed forms in our DFT code, 5 runs (283 atoms): 27 to 114 s each on 16 vCPUs (AMD EPYC 9755, Intel Xeon 6975P-C).", "r²SCAN relaxation in our DFT code, 6 runs (283 atoms): 10 to 15 s each on one H100.", "relaxations with a learned potential, and not DFT, 2 runs (283 atoms): 9 to 13 s each on one shared H100.", "r²SCAN single point with a search for lower states in our DFT code (283 atoms): 12 s on one H100.", "HSE06 relaxation in our DFT code (282 atoms): 221 s on 16 vCPUs (AMD EPYC).", "HSE06 single point with a search for lower states in our DFT code (282 atoms): 29 s on one H200.", "HSE06 relaxation in our DFT code, 3 runs (283 to 565 atoms): 15 to 36 s each on one H100.", "HSE06 single point with a search for lower states in our DFT code (283 atoms): 35 s on one H100.", "HISS single point with a search for lower states in our DFT code (283 atoms): 46 s on one H100.", "HISS single point with a search for lower states in our DFT code (282 atoms): 53 s on one H200.", "TASK single point with a search for lower states in our DFT code (283 atoms): 11 s on one H100.", "TASK single point with a search for lower states in our DFT code (282 atoms): 84 s on 16 vCPUs (AMD EPYC).", "HSE06 relaxation in our DFT code (564 atoms): 32 s on one H200."]}